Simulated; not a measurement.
{"formula": "CaClF", "space_group": "P4/nmm", "property": "electronic permittivity and Born charges", "method": {"name": "HSE06 perturbation theory, with the ions held, on the structure from r²SCAN", "program": "dft", "known_error": "In our tests of HSE06 on 19 crystals without moments, the electronic permittivity was typically 2% from the measured one, and at worst 35% too low."}, "notes": ["The indices and the reflectance, at normal incidence, hold well below the gap and above the vibrations, and the polarisability is by Clausius and Mossotti's relation. A single permittivity is a mean over directions, and the single index and the reflectance follow from the mean electronic permittivity. The principal indices are listed lowest first, and the birefringence is their spread.", "Tensors have x along a and y in the plane of a and b, and a Born tensor is that of the atom at its site's listed position, with a row for each direction of the field.", "The structure's stability wasn't tested in HSE06.", "The remaining notes are on the crystal's structure and ground state.", "The gap of a halide in r²SCAN is typically 25 to 35% too narrow, by our tests."], "values": {"electronic_permittivity": 2.82, "refractive_index": 1.68, "principal_refractive_indices": [1.66, 1.69, 1.69], "birefringence": 0.03, "reflectance_below_the_gap": 0.064, "electronic_polarisability_Å3_per_formula_unit": 4.63, "electronic_permittivity_tensor": [[2.86, 0, 0], [0, 2.86, 0], [0, 0, 2.75]], "born_charges_e": [{"site": "Ca", "mean": 2.51, "tensor": [[2.52, 0, 0], [0, 2.52, 0], [0, 0, 2.5]]}, {"site": "Cl", "mean": -1.18, "tensor": [[-1.27, 0, 0], [0, -1.27, 0], [0, 0, -1.0]]}, {"site": "F", "mean": -1.33, "tensor": [[-1.25, 0, 0], [0, -1.25, 0], [0, 0, -1.5]]}]}, "measured": ["The measured refractive index is 1.635, for light polarised along c, on a natural crystal (quoted by Mindat).", "The measured refractive index is 1.668, for light polarised in the basal plane, on a natural crystal (quoted by Mindat).", "An index that is measured with visible or near-infrared light lies above its long-wavelength limit, and the more so the nearer the light is to the gap.", "Measured: refractive index 1.635 (rorisite, at 589 nm, along c)."], "structure": {"origin_choice": 2, "cell": {"a": 3.867, "c": 6.871}, "sites": [["Ca", "2c", 0.25, 0.25, 0.1932], ["Cl", "2c", 0.25, 0.25, 0.6465], ["F", "2a", 0.75, 0.25, 0]], "relaxed_in": "r²SCAN", "starting_structure": "a measured one from the Crystallography Open Database"}, "ground_state": {"method": "r²SCAN", "program": "dft", "energy_above_hull_meV_per_atom": 0, "magnetic_order": "none"}, "run_times": {"this_property": ["HSE06 single point (6 atoms, 36 k-points): 8 s on 16 vCPUs (AMD EPYC).", "HSE06 DFPT permittivity and Born charges with their ground state (6 atoms, 36 k-points, further k-points of its own for the field's response): 25 s on 16 vCPUs (AMD EPYC).", "Together these used 8.8 vCPU-minutes."]}}